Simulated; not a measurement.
{"formula": "TiTaMn2", "space_group": "P4/mmm", "property": "plasma frequency and Fermi velocity", "method": {"name": "r²SCAN", "program": "The DFT code and BoltzTraP2 26.3.1", "known_error": "In our tests on 28 metals, its plasma frequencies missed the measured ones by 13% in the median and were mostly too high, most of all in the magnets Fe and FeSn, at 1.7 and 2.6 times the measured."}, "notes": ["BoltzTraP2 interpolated the bands from 324 irreducible k-points. The sums over the Fermi surface are at 300 K, without spin–orbit coupling. The plasma frequency is Drude's, unscreened. All electrons are taken to have one mean free path λ, which isn't calculated. Correlations that make electrons heavier are left out.", "These are the figures of the magnetic order that is given, and can change much with that order.", "The remaining notes are on the crystal's structure and ground state.", "r²SCAN can give a metal moments that are too large, or that the real one lacks, and can choose the wrong order."], "caution": "The crystal's structure or ground state is in some doubt; see the notes after the results.", "structure": {"cell": {"a": 3.016, "c": 6.01}, "sites": [["Ti", "1a", 0, 0, 0], ["Ta", "1b", 0, 0, 0.5], ["Mn", "2h", 0.5, 0.5, 0.2487]], "relaxed_in": "r²SCAN", "starting_structure": "a calculated one from the Open Quantum Materials Database"}, "values": {"plasma_frequency_eV": 5.48, "rms_fermi_velocity_1e5_m_per_s": 5.63, "resistivity_times_mean_free_path_1e-16_ohm_m2": 10.1, "lowest_plasma_frequency_eV": 5.46, "highest_plasma_frequency_eV": 5.52, "resistivity_times_mean_free_path_along_best_axis_1e-16_ohm_m2": 9.91, "resistivity_times_mean_free_path_along_worst_axis_1e-16_ohm_m2": 10.2, "spin_polarisation_of_current_percent": -25}, "ground_state": {"method": "r²SCAN", "program": "dft", "energy_above_hull_meV_per_atom": 15, "magnetic_order": "ferromagnetic"}, "notes_on_the_results": {"notes": ["The plasma frequency is 5.46 eV in the ab plane and 5.52 along c, with a root mean square of 5.48.", "The resistivity times λ is 10.2 × 10⁻¹⁶ Ω m² in the ab plane and 9.91 along c, with a harmonic mean of 10.1.", "The mean plasma frequency is 3.36 eV for the majority spin and 4.33 eV for the minority spin, which add in squares. In these sums the two spins have 0.12 and 0.38 states per eV and atom, with root-mean-square velocities of 7.08 and 5.10 × 10⁵ m/s. With one relaxation time, the current's spin polarisation is 25%, in favour of the minority spin.", "The remaining notes are on the crystal's structure and ground state.", "Another structure of this formula, one from the Materials Project in space group Fm-3m, lies 11 meV per atom below the crystal."]}, "run_times": {"this_property": ["r²SCAN single point with band energies, 3 runs (4 atoms, 3,872 k-points, spin-polarised): from 16 s (bands at 320 k-points) to 20 s (bands at 324 k-points) on 16 vCPUs (Intel Xeon), summing to 53 s.", "BoltzTraP2, band interpolation and Boltzmann transport, 2 runs (4 atoms, 11 bands): 11 s (135 irreducible k-points) and 12 s (324 irreducible k-points) on 4 vCPUs (Intel Xeon).", "Together these used 16 vCPU-minutes."]}}